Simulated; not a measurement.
{"formula": "Ca2CuAu3Zn4", "space_group": "P-4m2", "property": "plasma frequency and Fermi velocity", "method": {"name": "r²SCAN", "program": "The DFT code and BoltzTraP2 26.3.1", "known_error": "In our tests on 28 metals, its plasma frequencies missed the measured ones by 13% in the median and were mostly too high, most of all in the magnets Fe and FeSn, at 1.7 and 2.6 times the measured."}, "notes": ["BoltzTraP2 interpolated the bands from 654 irreducible k-points. The sums over the Fermi surface are at 300 K, without spin–orbit coupling. The plasma frequency is Drude's, unscreened. All electrons are taken to have one mean free path λ, which isn't calculated. Correlations that make electrons heavier are left out."], "values": {"plasma_frequency_eV": 5.41, "rms_fermi_velocity_1e5_m_per_s": 7.2, "resistivity_times_mean_free_path_1e-16_ohm_m2": 13.2, "lowest_plasma_frequency_eV": 4.34, "highest_plasma_frequency_eV": 5.88, "resistivity_times_mean_free_path_along_best_axis_1e-16_ohm_m2": 11.2, "resistivity_times_mean_free_path_along_worst_axis_1e-16_ohm_m2": 20.6}, "structure": {"cell": {"a": 4.116, "c": 11.321}, "sites": [["Ca", "2g", 0, 0.5, 0.2466], ["Cu", "1a", 0, 0, 0], ["Au", "1b", 0.5, 0.5, 0], ["Au", "2g", 0, 0.5, 0.6445], ["Zn", "1c", 0.5, 0.5, 0.5], ["Zn", "1d", 0, 0, 0.5], ["Zn", "2g", 0, 0.5, 0.8692]], "relaxed_in": "r²SCAN", "starting_structure": "a calculated one from the Alexandria database"}, "ground_state": {"method": "r²SCAN", "program": "dft", "energy_above_hull_meV_per_atom": 48, "magnetic_order": "none"}, "notes_on_the_results": {"notes": ["The plasma frequency is 5.88 eV in the ab plane and 4.34 along c, with a root mean square of 5.41. On their own k-mesh, these sums have 0.41 states per eV and atom at the Fermi level.", "The resistivity times λ is 11.2 × 10⁻¹⁶ Ω m² in the ab plane and 20.6 along c, with a harmonic mean of 13.2."]}, "run_times": {"this_property": ["r²SCAN single point with band energies (10 atoms, 256 k-points, bands at 50 k-points): 78 s on 4 vCPUs (Intel Xeon).", "r²SCAN single point with band energies, 6 runs (10 atoms, 256 k-points): from 12 s (bands at 275 k-points) to 41 s (bands at 320 k-points) on 16 vCPUs, summing to 3.0 min.", "BoltzTraP2, band interpolation and Boltzmann transport, 4 runs (10 atoms, 10 bands): from 11 s (50 irreducible k-points) to 17 s (654 irreducible k-points) on 4 vCPUs (Intel Xeon), summing to 54 s.", "Together these used 58 vCPU-minutes."]}}